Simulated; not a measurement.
{"subject": "Diffusion of one Ni adatom at an A step (with a square microfacet) of Os(0001)", "series": ["Adatoms at an A step (with a square microfacet) of Os(0001), in which the adatom changes", "Ni adatoms at an A step (with a square microfacet) of metals' close-packed faces, in which the substrate's metal changes"], "substrate": "The cell has Os₁₀₈ and one adatom, in 8.19 × 19.40 Å at 90°, and is 24.6 Å high. It was cut from the hcp crystal (a = 2.731 Å in r²SCAN+rVV10, and r²SCAN+rVV10's c/a of 1.578), with close-packed rows along x, and its lowest 54 atoms are held. The slab is the vicinal (1 0 -1 8) face, whose straight steps have no kinks and lie only four or five rows apart. The clean slab was relaxed in each semilocal method, also from one random shake, which found nothing lower by over 0.02 eV. No other reconstruction was tried, whatever the real face does.", "method": {"r²SCAN+rVV10": "Plane-wave PAW in the DFT code, with a cutoff of 570 eV (the middle of a smooth one), 4 × 2 k-points shifted off Γ, Gaussian smearing of 0.15 eV extrapolated to zero, and a dipole correction. Spin is collinear, with a free moment. Each site and saddle is converged to 0.03 eV/Å on DFT's own forces, and each saddle's DFT curvature along its path is negative or nearly zero, unless a doubt says otherwise. Forces had an SCF tolerance of 1e-6 eV an atom, which is looser than the default. Each energy had the default, and the program's search for lower electronic states.", "PBEsol": "Converged in the same way at its own lattice constant (-0.1%), with a cutoff of 420 eV. Its points began at r²SCAN+rVV10's, and it had no search of its own for other sites or paths.", "RPBE": "Converged in the same way at its own lattice constant (+1.2%), with a cutoff of 420 eV. Its points began at r²SCAN+rVV10's, and it had no search of its own for other sites or paths.", "search": "The learned potential PET-OMat-S v1.0.0 and then PET-OMAD-S v1.0.0, corrected to this case's 29 r²SCAN+rVV10 points, proposed the structures. From 18 unlike places it found 11 sites and traced 4 paths between sites, and 3 exchanges with one surface atom, of which DFT followed the lowest if it came within about 0.6 eV of the hops. Every energy here is DFT's, but which sites a saddle joins, and the stability of each point in other directions, rest on that corrected potential. An exchange that DFT didn't follow can still end far below the adatom's lowest site.", "left_out": "The energies have no zero-point or thermal part, and no spin–orbit coupling. The cell is neutral, and the surface has no defects but those named."}, "known_errors": ["Against 5 measured barriers along steps, r²SCAN+rVV10's median error is 35% (0.27 eV), and against 10 measured Ehrlich–Schwoebel barriers it is 0.15 eV (120% of their mean size), with 0.68 eV the worst. PBEsol's are 39% and 136%, and RPBE's 30% and 98%. Always guessing the median measured value would err by 18% and 0.05 eV (44%), so both miss our marks. It was noticed afterwards that one measured descent probably counts from a trap at the step's brink. Counted so, r²SCAN+rVV10's median error falls to 0.10 eV (85%), which still misses. Real steps have kinks, at which descent can be easier. On flat faces, mostly of metals, r²SCAN+rVV10's barriers have a median error of 26% against 87 measurements, which misses our mark of 20%.", "Against 26 measured adsorption energies of metal atoms, nearly all on metals, r²SCAN+rVV10's median error is 26% (0.53 eV; always guessing the measured median gives 15%), and it binds too strongly in 21. That misses our mark of 10%.", "A harder search from other starts, begun on another potential, was made for 7 random cases of this sort (1 slower one had not ended, and may do worse). It changed none of 27 barriers by over 0.03 eV, and 1 more had a value in only one of the searches. Rearranged structures are only met by chance, and it met one over 0.1 eV below the usual search's lowest in none of those cases.", "In 4 random cases at steps, one more layer with a finer k-mesh and more vacuum changed barriers by a mean of 0.02 eV (4% of their mean size) and at most 0.05 eV, and adsorption energies by a mean of 0.01 eV (1% or less of their mean size) and at most 0.01 eV. It changed one case's Ehrlich–Schwoebel barriers by more, from +0.09 to -0.06 eV by a hop, and from -0.07 to -0.16 by exchange. Wider terraces weren't tried. "], "meanings": "An adsorption energy is from the clean slab and the free atom, and is negative where the atom binds. The terrace's hop runs along the step, between the first and second rows behind the edge's own. A barrier for descending counts from the lowest site at the brink, or from the terrace's if the brink has none. An Ehrlich–Schwoebel barrier is the descent's saddle less that of the terrace's hop. In an exchange the adatom takes the place of an atom of the edge, and pushes it out to the step's foot. Exchange on the terrace and along the foot isn't covered, though on some (100) faces it is the terrace's easier move.", "doubts": ["Some of these results are doubtful; see the notes after them."], "energies_eV": {"barrier for hopping on the terrace": {"r²SCAN+rVV10": 0.416, "PBEsol": 0.397, "RPBE": 0.347}, "barrier for hopping along the step's foot": {"r²SCAN+rVV10": 0.985, "PBEsol": 0.981, "RPBE": 0.851}, "barrier for descending by a hop": {"r²SCAN+rVV10": 0.55, "PBEsol": 0.567, "RPBE": 0.452}, "adsorption energy at the step's foot": {"r²SCAN+rVV10": -5.396, "PBEsol": -6.053, "RPBE": -4.756}}, "agreement_between_methods": ["The barrier for hopping along the step's foot spans 0.134 eV among these 3 methods, or 14% of their mean size.", "The adsorption energy at the step's foot spans 1.297 eV among these 3 methods, or 24% of their mean size.", "They agree on the sign of each energy that more than one of them gives."], "rates_per_second": {"about": "At 25, 100, 250 and 400 °C, for crossing one copy of that saddle from the site that its barrier counts from, by transition-state theory with no tunnelling or recrossing. Every method takes r²SCAN+rVV10's prefactors, which treat the adatom alone, on a held slab, as a quantum harmonic oscillator. The prefactors haven't been checked against measurements, and an error of 0.1 eV in a barrier changes a rate 49-fold at 25 °C and 5.6-fold at 400 °C.", "hopping on the terrace": {"prefactor": "4.0e12, 4.0e12, 4.0e12, 4.0e12 (from vibrations of 4.0, 4.2 and 7.2 THz at the site, and 4.4 and 7.0 THz across the saddle)", "r²SCAN+rVV10": "3.8e5, 9.7e6, 3.9e8, 3.1e9", "PBEsol": "7.9e5, 1.7e7, 6.0e8, 4.2e9", "RPBE": "5.5e6, 8.3e7, 1.8e9, 1.0e10", "fastest_over_slowest": "15, 8.5, 4.6, 3.3"}, "hopping along the step's foot": {"prefactor": "1.0e13, 1.0e13, 9.9e12, 9.9e12 (from vibrations of 4.4, 4.7 and 6.9 THz at the site, and 2.1 and 7.1 THz across the saddle)", "r²SCAN+rVV10": "2.3e-4, 5.0e-1, 3.2e3, 4.2e5", "PBEsol": "2.7e-4, 5.6e-1, 3.5e3, 4.5e5", "RPBE": "4.2e-2, 3.2e1, 6.3e4, 4.2e6", "fastest_over_slowest": "1.8e2, 65, 20, 10"}, "descending by a hop": {"prefactor": "4.0e12, 4.0e12, 3.9e12, 3.9e12 (from vibrations of 3.6, 3.6 and 7.6 THz at the site, and 3.8 and 6.6 THz across the saddle)", "r²SCAN+rVV10": "2.0e3, 1.5e5, 2.0e7, 3.0e8", "PBEsol": "1.0e3, 8.7e4, 1.4e7, 2.2e8", "RPBE": "9.2e4, 3.1e6, 1.7e8, 1.6e9", "fastest_over_slowest": "88, 36, 13, 7.3"}}, "sites_and_saddles_in_r²SCAN+rVV10": {"terrace site": {"nearest_neighbours_A": "2 Os at 2.38, 1 Os at 2.39", "distance_beyond_the_edge's_row_A": -2.99, "height_over_the_edge's_row_A": 1.74, "most_displaced_atom_of_the_slab": "Os, by 0.10 Å", "adatom's_Bader_charge_e": 0.06, "adatom's_Hirshfeld_moment_muB": 0.0, "cell's_moment_muB": 1.33, "change_in_the_work_function_eV": -0.21, "atoms_around_the_adatom_A": "Ni 0.00 0.00 0.00; Os -1.45 1.18 -1.47; Os 1.45 1.18 -1.47; Os 0.00 -1.28 -2.01; Os 0.00 3.35 -1.03; Os 2.74 -1.20 -2.03; Os -2.74 -1.20 -2.03; Os 0.00 0.81 -3.71"}, "saddle on the terrace": {"energy_over_the_terrace_site_eV": 0.416, "nearest_neighbours_A": "2 Os at 2.33", "distance_beyond_the_edge's_row_A": -3.48, "height_over_the_edge's_row_A": 1.86, "most_displaced_atom_of_the_slab": "Os, by 0.10 Å", "adatom's_Bader_charge_e": 0.09, "adatom's_Hirshfeld_moment_muB": 0.18, "cell's_moment_muB": 1.67, "change_in_the_work_function_eV": -0.23, "adatom's_rough_share_of_the_motion_along_the_path": 0.97, "atoms_around_the_adatom_A": "Ni 0.00 0.00 0.00; Os -0.85 -0.76 -2.03; Os 0.61 1.70 -1.47; Os 1.90 -0.69 -2.00; Os -2.19 1.64 -1.50; Os 0.53 -2.97 -2.55; Os 3.29 1.65 -1.51; Os -0.82 1.32 -3.73; Os -0.83 3.84 -1.04; Os -3.57 -0.69 -2.04"}, "site at the brink": {"energy_over_the_terrace_site_eV": -0.038, "nearest_neighbours_A": "2 Os at 2.40, 1 Os at 2.42", "distance_beyond_the_edge's_row_A": -0.65, "height_over_the_edge's_row_A": 1.86, "most_displaced_atom_of_the_slab": "Os, by 0.05 Å", "adatom's_Bader_charge_e": 0.04, "adatom's_Hirshfeld_moment_muB": 0.01, "cell's_moment_muB": 0.69, "change_in_the_work_function_eV": -0.24, "atoms_around_the_adatom_A": "Ni 0.00 0.00 0.00; Os 1.38 1.08 -1.64; Os -1.38 1.08 -1.64; Os 0.00 -1.14 -2.13; Os 2.74 -1.11 -2.14; Os -2.74 -1.12 -2.14; Os 0.00 0.88 -3.81"}, "saddle of the descent by a hop": {"energy_over_the_terrace_site_eV": 0.512, "nearest_neighbours_A": "2 Os at 2.34", "distance_beyond_the_edge's_row_A": 0.79, "height_over_the_edge's_row_A": 1.77, "most_displaced_atom_of_the_slab": "Os, by 0.05 Å", "adatom's_Bader_charge_e": 0.04, "adatom's_Hirshfeld_moment_muB": 0.73, "cell's_moment_muB": 0.33, "change_in_the_work_function_eV": -0.25, "adatom's_rough_share_of_the_motion_along_the_path": 0.98, "atoms_around_the_adatom_A": "Ni 0.00 0.00 0.00; Os 1.39 -0.37 -1.85; Os -1.39 -0.37 -1.85; Os 0.00 -2.52 -2.37; Os 0.00 -0.54 -4.04; Os 1.37 1.78 -3.51; Os -1.37 1.78 -3.51"}, "site at the step's foot": {"nearest_neighbours_A": "2 Os at 2.44, 2 Os at 2.56, 1 Os at 2.70", "distance_beyond_the_edge's_row_A": 2.23, "height_over_the_edge's_row_A": -0.09, "most_displaced_atom_of_the_slab": "Os, by 0.06 Å", "adatom's_Bader_charge_e": 0.09, "adatom's_Hirshfeld_moment_muB": 0.01, "cell's_moment_muB": 0.7, "change_in_the_work_function_eV": -0.04, "atoms_around_the_adatom_A": "Ni 0.00 0.00 0.00; Os 1.40 -0.03 -2.00; Os -1.40 -0.03 -2.00; Os 1.35 -2.14 -0.40; Os -1.35 -2.14 -0.40; Os 0.00 2.22 -1.53; Os 0.00 -2.38 -2.56; Os 2.74 2.24 -1.57; Os -2.74 2.24 -1.57; Os 0.00 1.18 -3.95"}, "saddle along the step's foot": {"energy_over_the_terrace_site_eV": -0.118, "nearest_neighbours_A": "1 Os at 2.29, 1 Os at 2.58", "distance_beyond_the_edge's_row_A": 2.67, "height_over_the_edge's_row_A": -0.01, "most_displaced_atom_of_the_slab": "Os, by 0.09 Å", "adatom's_Bader_charge_e": 0.14, "adatom's_Hirshfeld_moment_muB": 0.3, "cell's_moment_muB": 0.76, "change_in_the_work_function_eV": -0.09, "adatom's_rough_share_of_the_motion_along_the_path": 0.99, "atoms_around_the_adatom_A": "Ni 0.00 0.00 0.00; Os 0.00 -0.44 -2.25; Os 0.00 -2.51 -0.59; Os -1.35 1.80 -1.72; Os 1.35 1.80 -1.72; Os -2.73 -0.44 -2.20; Os 2.73 -0.44 -2.20; Os -2.73 -2.59 -0.57; Os 2.73 -2.59 -0.57; Os -1.37 -2.77 -2.73; Os 1.37 -2.77 -2.73"}}, "clean_surface": {"work_function_eV": {"r²SCAN+rVV10": 5.12, "PBEsol": 5.11, "RPBE": 4.85}}, "free_atom": {"moment_muB": {"r²SCAN+rVV10": 2.0, "PBEsol": 2.0, "RPBE": 2.0}}, "notes_on_the_results": {"doubts": ["For the saddle on the terrace, the program warned in r²SCAN+rVV10 that it couldn't confirm the electronic state as the lowest."]}, "run_times": ["r²SCAN+rVV10 relaxation of a bulk metal in the DFT code (2 atoms): 18 s on 8 vCPUs (AMD EPYC).", "r²SCAN+rVV10 relaxation of a clean slab (108 atoms): 120 s on one H100.", "search for sites and paths on the learned potential PET-OMat-S v1.0.0 (109 atoms): 393 s on 8 vCPUs (AMD EPYC).", "r²SCAN+rVV10 single points that steer the search in the DFT code, 7 runs (109 atoms): 44 to 118 s each on one H100.", "search for sites and paths on the learned potential PET-OMAD-S v1.0.0, corrected to the DFT points so far, 3 runs (109 atoms): 108 to 258 s each on 8 vCPUs (Intel Xeon).", "r²SCAN+rVV10 points that settle a minimum, and its search for lower states, in the DFT code, 3 runs (109 atoms): 144 to 211 s each on one H100.", "r²SCAN+rVV10 points that settle a saddle, and its search for lower states, in the DFT code, 3 runs (109 atoms): 171 to 242 s each on one H100.", "r²SCAN+rVV10 single point of a clean slab, with the search for lower states, in the DFT code (108 atoms): 113 s on one H100.", "r²SCAN+rVV10 states of a free atom in the DFT code (1 atoms): 123 s on 8 vCPUs (AMD EPYC).", "r²SCAN+rVV10 single points for the adatom's vibrations in the DFT code, 6 runs (109 atoms): 81 to 149 s each on one H100.", "PBEsol relaxation of a bulk metal in the DFT code (2 atoms): 9 s on 8 vCPUs (AMD EPYC).", "PBEsol relaxation of a clean slab, 2 runs (108 atoms): 11 to 28 s each on one H100.", "PBEsol single point of a clean slab, with the search for lower states, in the DFT code (108 atoms): 26 s on one H100.", "PBEsol states of a free atom in the DFT code (1 atoms): 58 s on 8 vCPUs (AMD EPYC).", "PBEsol points that settle a minimum, and its search for lower states, in the DFT code, 3 runs (109 atoms): 36 to 42 s each on one H100.", "PBEsol points that settle a saddle, and its search for lower states, in the DFT code, 3 runs (109 atoms): 47 to 69 s each on one H100.", "RPBE relaxation of a bulk metal in the DFT code (2 atoms): 9 s on 8 vCPUs (AMD EPYC).", "RPBE relaxation of a clean slab, 2 runs (108 atoms): 13 to 44 s each on one H100.", "RPBE single point of a clean slab, with the search for lower states, in the DFT code (108 atoms): 28 s on one H100.", "RPBE states of a free atom in the DFT code (1 atoms): 18 s on 8 vCPUs (AMD EPYC).", "RPBE points that settle a minimum, and its search for lower states, in the DFT code, 3 runs (109 atoms): 41 to 53 s each on one H100.", "RPBE points that settle a saddle, and its search for lower states, in the DFT code, 3 runs (109 atoms): 50 to 70 s each on one H100."]}